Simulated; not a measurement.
{"formula": "CH5ClNO3PZn", "space_group": "P2_1/c", "property": "spin–orbit splittings at the band edges", "method": {"name": "r²SCAN with spin–orbit coupling", "program": "dft", "known_error": "In our tests on 11 semiconductors with no atom heavier than tellurium, r²SCAN's split-off energies were typically 5% under the measured ones (in Carrier and Wei, arXiv:cond-mat/0403409), while its gaps are usually too narrow, and its spin splittings have had only one test against measurement (Sakano et al., arXiv:1205.3005)."}, "notes": ["The bands, and so the gap, were made self-consistent with spin–orbit coupling, with no atom moved.", "The crystal has an inversion, which with time reversal keeps every level twofold, so no band's spins are split.", "Coordinates of k are in the reciprocal axes of the conventional cell.", "The remaining notes are on the crystal's structure and ground state.", "The gap in r²SCAN+rVV10 is typically 20 to 30% too narrow, by our tests."], "values": {"r²SCAN_gap_without_the_coupling_eV": 5.45, "r²SCAN_gap_with_the_coupling_eV": 5.45, "valence_top_at": "near k = (0.46, 0, −0.38)", "conduction_bottom_at": "Γ", "valence_spin_splitting_meV": 0, "valence_spin_splitting_coefficient_α_eV_Å": 0, "conduction_spin_splitting_meV": 0, "conduction_spin_splitting_coefficient_α_eV_Å": 0}, "structure": {"cell": {"a": 4.686, "b": 15.547, "c": 8.074, "beta": 107.23}, "sites": [["N", "4e", 0.2089, 0.1039, 0.1727], ["H", "4e", 0.0816, 0.527, 0.2366], ["H", "4e", 0.0421, 0.1326, 0.0767], ["H", "4e", 0.2762, 0.0408, 0.4115], ["H", "4e", 0.2856, 0.0518, 0.1195], ["H", "4e", 0.3854, 0.1471, 0.2116], ["Zn", "4e", 0.4166, 0.6807, 0.8296], ["C", "4e", 0.0955, 0.0738, 0.3163], ["P", "4e", 0.0487, 0.6629, 0.0864], ["O", "4e", 0.2078, 0.6202, 0.9689], ["O", "4e", 0.2097, 0.2212, 0.5068], ["O", "4e", 0.2688, 0.7077, 0.241], ["Cl", "4e", 0.4469, 0.5869, 0.625]], "relaxed_in": "r²SCAN+rVV10", "starting_structure": "a measured one from the Crystallography Open Database"}, "ground_state": {"method": "r²SCAN+rVV10", "program": "dft", "energy_above_hull_meV_per_atom": 61, "magnetic_order": "none"}, "notes_on_the_results": {"notes": ["Without the coupling, neither edge is a threefold level that lies clear of the other bands, so no split-off energy is given."]}, "run_times": {"this_property": ["r²SCAN single point, 2 runs (52 atoms): 8 s (20 k-points) and 13 s (72 k-points) on 16 vCPUs (AMD EPYC).", "r²SCAN single point with band energies, 3 runs (52 atoms, 20 k-points): from 9 s (bands at 10 k-points) to 17 s (bands at 40 k-points) on 16 vCPUs (AMD EPYC), summing to 37 s.", "r²SCAN+SOC single point with band energies (52 atoms, 20 k-points, with a search for the band edges over many further k-points): 30 s on 16 vCPUs (AMD EPYC).", "Together these used 23 vCPU-minutes."]}}